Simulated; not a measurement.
{"formula": "Ca2Si", "space_group": "Pnma", "property": "point defect", "of": {"defect": "Ca vacancy", "site": ["Ca", "4c", 0.0194, 0.25, 0.1776]}, "method": {"name": "HSE06 supercell at one k-point, with the atoms held where r²SCAN left them after a search in PBEsol, and corrected for its size", "program": "VASP 6.6.1, with our DFT code for the band gap and the permittivities, and pydefect 0.10.1 for the correction", "known_error": "This sort of defect wasn't checked systematically, but donors' levels deeper than 0.1 eV were 0.3 eV from measured ones on average, and anion vacancies' 0.5 eV."}, "notes": ["At a charge of 0 or above, the vacancy's holes can bond the anions around it in many ways. So further starting structures brought those anions together, or moved one towards the empty site. The most promising new structures, if any, were also relaxed in r²SCAN, and count where it finds them clearly lower. A still lower one isn't ruled out.", "A shallow level's depth isn't the hybrid's own, since the model takes its mass and permittivity from the study in r²SCAN."], "caution": "Some of these results are doubtful; see the notes after them.", "structure": {"cell": {"a": 7.619, "b": 4.815, "c": 9.007}, "sites": [["Ca", "4c", 0.0194, 0.25, 0.1776], ["Ca", "4c", 0.1537, 0.25, 0.5751], ["Si", "4c", 0.2534, 0.25, 0.8958]], "relaxed_in": "r²SCAN", "starting_structure": "a calculated one from the Materials Project"}, "values": {"host_band_gap_eV": 0.71, "stable_charges": [0, -1, -2], "transition_levels": [{"charges": "0/-1", "above_valence_band_eV": 0.01, "below_conduction_band_eV": 0.7, "kind": "shallow acceptor"}, {"charges": "-1/-2", "above_valence_band_eV": 0.04, "below_conduction_band_eV": 0.67, "kind": "shallow acceptor"}]}, "ground_state": {"method": "r²SCAN", "program": "our DFT code", "energy_above_hull_meV_per_atom": 0, "magnetic_order": "none"}, "notes_on_the_results": {"notes": ["Charges from +2 to −2 were calculated, in a supercell of 48 atoms whose images lie 11.8 Å apart. There, at one mean-value k-point, away from Γ, VASP relaxed 21 defect structures with PBEsol, and then, with r²SCAN, the best at each charge that the defect held. A relaxation stops, often at its first step in the second functional, once it is predicted to gain under 4 meV more in the first or 8 meV in the second, and that gain is counted. One that runs out of steps may have up to 50 meV left. The size correction (after Kumagai and Oba) uses a static permittivity of 23 to 27 by axis, from our DFT code's perturbation theory with r²SCAN. That functional gives this crystal a direct gap of only 0.54 eV, so the permittivity is a rough one, from a coarse k-mesh that avoids the points of high symmetry. Of two sites it is on the one that is lowest at a charge of −2, by 0.03 eV in PBEsol. Its other charges were started only there, and on another site its levels may differ.", "VASP then ran HSE06 on two of the defect's structures and on the perfect cell, with the atoms held. Those are the states that were stable in r²SCAN or might become so, and the hybrid hasn't tested any other charge. The valence-band top is the perfect cell's highest level, moved by r²SCAN's step from its k-point to the true top, and the gap of 0.7 eV is HSE06's by our DFT code.", "As the Fermi level rises through the gap, the defect's charge goes from 0 to −1, then −2. (0/−1) is shallow: no deeper state of its hole was found, and a hydrogen-like model with a calculated band mass of 0.48 free-electron masses binds it by roughly 0.011 eV. (−1/−2) is shallow: no deeper state of its hole was found, and a hydrogen-like model with a calculated band mass of 0.48 free-electron masses binds it by roughly 0.044 eV. No positive state was found to be stable in the gap.", "Counting from the valence-band top, the study from r²SCAN's energies, in the same gap, has (0/−1) shallow, about 0.011 eV from the valence-band top by a hydrogen-like model; (−1/−2) shallow, about 0.044 eV from the valence-band top by a hydrogen-like model.", "At a charge of −2, its 5 nearest Si (at first 3.10 to 3.56 Å away) move about 0.25 Å outwards, and its 6 nearest Ca (at first 3.54 to 3.72 Å away) move by up to 0.4 Å inwards.", "In HSE06 some of the charge is in a band at a charge of −1, so that state is left out.", "These further numbers aren't settled. A state at a charge of −1 isn't counted, since some of the charge is in a band. If it is counted, then by HSE06's own states, at −1 and −2, (−1/−2) lies 0.26 eV above the valence-band top. The energy of so spread a hole depends on the cell. At its one k-point, the perfect crystal's highest filled level lies 0.12 eV below the valence-band top, and the hole gains up to 0.10 eV by exchange with itself.", "The remaining notes are on the crystal's structure and ground state.", "At its size, the gap in r²SCAN is typically 20 to 40% too narrow, by our tests, and can be under half the real one."]}, "run_times": {"this_property": ["Our DFT code, r²SCAN single point (12 atoms, 45 k-points): 7 s on 4 vCPUs (AMD EPYC).", "Our DFT code, HSE06 single point with band energies (12 atoms, 54 k-points, bands at 2 k-points): 88 s on 16 vCPUs (AMD EPYC).", "Our DFT code, r²SCAN single point with band energies (12 atoms, 72 k-points, bands at 4 k-points): 14 s on 4 vCPUs (AMD EPYC).", "Our DFT code, r²SCAN DFPT permittivity and Born charges with their ground state (12 atoms, 45 k-points): 2.3 min on 16 vCPUs (AMD EPYC).", "Our DFT code, r²SCAN DFPT Γ-point phonons with their ground state (12 atoms, 45 k-points): 6.8 min on 16 vCPUs (AMD EPYC).", "pydefect, finite-size charge corrections, 20 runs: 2 to 4 s each on 4 vCPUs, summing to 51 s.", "Its runs, timed or not, include those on the perfect crystal, and the semilocal search for the defect's structures."]}}